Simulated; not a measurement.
{"formula": "TaWB2", "space_group": "Amm2", "property": "relaxed structure and formation energy", "method": {"name": "r²SCAN", "program": "dft", "known_error": "On alloys and other crystals with few anions or none in our tests, it missed measured formation enthalpies by 0.05 eV per atom and volumes by 1.5% on average. Its competing phases and elements may have used one too. Put on one zero, their energies agreed within 0.13 meV per atom in nine of ten, but about one magnetic run in fifty ended in another state."}, "notes": ["A learned potential took the relaxation's first steps, and DFT finished it. No distortion of lower symmetry was looked for, except any that an order of spins or orbitals brings, so the crystal may be unstable against one.", "The values with spin–orbit coupling rest on a further run, with no atom moved. All the others leave it out.", "The hull is built from a list of measured and predicted phases of these elements, in the same method. Most of those were relaxed by a learned potential and then loosely by DFT, which in a few left the potential's cell as it was.", "In our tests the cohesive energies of 22 transition metals missed by 0.4 eV per atom on average, and a compound carries its elements' errors in proportion.", "The states at the Fermi level are averaged over about 0.1 eV.", "A label such as B1 counts that element's sites, in the structure's order.", "The formation energy is relative to bcc Ta, bcc W and α-rhombohedral B."], "structure": {"cell": {"a": 3.122, "b": 3.227, "c": 8.542}, "sites": [["Ta", "2a", 0, 0, 0], ["W", "2b", 0.5, 0, 0.2904], ["B", "2a", 0, 0, 0.7074], ["B", "2b", 0.5, 0, 0.5863]], "relaxed_in": "r²SCAN", "before_relaxation": {"source": "a calculated one, made by putting other elements into a structure from the Materials Project or the Crystallography Open Database and relaxing it with the learned potential PET-OMat", "space_group": "Amm2", "cell": {"a": 3.137, "b": 3.241, "c": 8.574}, "sites": [["Ta", "2a", 0, 0, 0], ["W", "2b", 0.5, 0, 0.2906], ["B", "2a", 0, 0, 0.7072], ["B", "2b", 0.5, 0, 0.5871]]}}, "values": {"formation_energy_eV_per_atom": -0.643, "energy_above_hull_meV_per_atom": 0, "cohesive_energy_eV_per_atom": 7.72, "band_gap_eV": 0.0, "states_at_fermi_level_per_eV_per_atom": 0.33, "unenhanced_sommerfeld_coefficient_mJ_per_K2_per_mol_of_atoms": 0.77, "density_g_per_cm3": 14.91, "volume_Å3_per_atom": 10.76, "magnetic_order": "none", "formation_energy_with_spin_orbit_eV_per_atom": -0.635, "band_gap_with_spin_orbit_eV": 0.0, "states_at_fermi_level_with_spin_orbit_per_eV_per_atom": 0.33, "dimensions_of_bonding": 3, "is_polar": true, "nearest_neighbours_Å": {"B–B": 1.87, "W–B": 2.35, "Ta–B": 2.36}, "neighbours": {"Ta": "7 B (4 at 2.36, 2 at 2.40 and 1 at 2.50 Å), 6 W (4 at 2.87 and 2 at 2.93 Å) and 4 Ta (2 at 3.12 and 2 at 3.23 Å)", "W": "7 B (4 at 2.35, 2 at 2.38 and 1 at 2.53 Å), 6 Ta (4 at 2.87 and 2 at 2.93 Å) and 4 W (2 at 3.12 and 2 at 3.23 Å)", "B1": "2 B at 1.87 Å (113° apart), 4 W at 2.35 Å and 3 Ta (2 at 2.40 and 1 at 2.50 Å)", "B2": "2 B at 1.87 Å (113° apart), 4 Ta at 2.36 Å and 3 W (2 at 2.38 and 1 at 2.53 Å)"}, "lowest_mixture_of_other_formulas": [{"formula": "Ta3WB4", "space_group": "Pm", "share_of_atoms": 0.667, "formation_energy_eV_per_atom": -0.764, "structure_is_by_analogy": true}, {"formula": "WB", "space_group": "I4_1/amd", "share_of_atoms": 0.333, "formation_energy_eV_per_atom": -0.379, "structure_is_from": "the Materials Project"}], "energy_above_that_mixture_meV_per_atom": -7}, "notes_on_the_results": {"notes": ["Another structure of this formula, one from Alexandria in space group Pmc2_1, lies 8 meV per atom above the crystal.", "The relaxed crystal is itself among the listed phases, one built by analogy with a form of TaMoB₂.", "No lower state came from starting with parallel spins."]}, "run_times": {"relaxation_and_ground_state": ["The learned potential PET-MAD, first guess at the structure, which DFT may not use (4 atoms): 14 s on 4 vCPUs (AMD EPYC).", "r²SCAN single point, 4 runs (4 atoms): from 6 s (768 k-points, light settings) to 9 s (768 k-points, spin-polarised, light settings) on 4 vCPUs, summing to 30 s.", "r²SCAN relaxation (4 atoms, 864 k-points, 6 steps): 11 s on 4 vCPUs (Intel Xeon 6975P-C).", "r²SCAN relaxation (4 atoms, 5,040 k-points, 6 steps): 4 s on one H100 GPU.", "r²SCAN single point with band energies (4 atoms, 972 k-points, bands at 713 k-points): 6 s on 16 vCPUs (AMD EPYC).", "r²SCAN single point with density of states (4 atoms, 4,000 k-points): 17 s on 4 vCPUs (Intel Xeon 6975P-C).", "r²SCAN+SOC single point with density of states (4 atoms, 4,000 k-points): 95 s on 4 vCPUs (AMD EPYC).", "Together these used 13 vCPU-minutes and 4 s of an H100."]}}